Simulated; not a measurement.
{"material": "amorphous Al₆₈Sr₃₂ oxide", "family": "amorphous high-κ oxides", "design": {"base": "Al", "second": "Sr", "second_percent": 32, "third": null, "third_percent": 0, "fourth": null, "fourth_percent": 0, "nitrogen": 0}, "nominal_atomic_percent": {"Al": 29.06, "O": 57.26, "Sr": 13.68}, "method": "One cell of this glass, which learned potentials quenched from the melt and DFT then relaxed. One cell's values scatter about the glass's. Springs kept the hot anions from pairing. So fast a quench leaves more disorder than a real glass has, and the composition may really crystallise or unmix. VASP then calculated the cells in r²SCAN+rVV10 at one k-point, without spin. A cell counts as relaxed if no force is over 0.15 eV/Å. A learned potential proposes how the ions follow a strain or a field, and directions in which it slides are pinned. That can leave one cell's modulus a fifth too high. The moduli are Voigt's averages, an upper bound. Neighbours are counted within 1.32 times the cation's usual distance to its three nearest anions, and their means are over the cations. The mean bond length averages each kind of bond's median. The formation energy is from the elements' crystals and molecules, whose runs had their own cutoff and k-meshes, with no correction. The electrons' responses are plain r²SCAN's. The spectrum is of independent electrons on a finer mesh, with the empty bands raised by HSE06's shift. Tauc's line is fitted where α is 30,000 to 200,000 per cm, and no gap is given where it ends well below the cells' lowest transitions. The index is at 633 nm, from ε∞ in a finite field, with that spectrum's dispersion.", "check_against_measurements": {"summary": "Against measurements on dense films and bulk glasses of oxides and oxynitrides, this method's mean error, and its root-mean-square error in a change, were: density 1% low and 5% (45 cases); Young's modulus 18% low and 21% (29 cases); index 1% high and 3% (34 cases); dielectric constant κ 3% low and 37% (76 cases); Tauc gap 13% low and 23% (31 cases, and 1 with no value). Over amorphous materials of all sorts, they were 1% high and 2% for 50 bond lengths, and 1% high and 13% for 53 coordination numbers. No formation energy or thermal conductivity was compared.", "properties": {"density": {"bar": "met", "least_change_taken_as_resolved": "12%"}, "Young's modulus": {"bar": "missed, with an error in a change of 21% (23% among films), against a bar of 11% and 64% for predicting no change", "least_change_taken_as_resolved": "26%"}, "refractive index": {"bar": "missed, with an error in a change of 4.1% among films, against a bar of 3.5% and 19% for predicting no change", "least_change_taken_as_resolved": "7%"}, "dielectric constant κ": {"bar": "missed, with an error in a change of 37% (45% among films), against a bar of 15% and 90% for predicting no change", "least_change_taken_as_resolved": "57%"}, "Tauc gap": {"bar": "missed, with an error in a change of 23%, against a bar of 9% and 39% for predicting no change", "least_change_taken_as_resolved": "26%"}, "mean bond length": {"bar": "missed, with an error in a change of 2.7% among films, against a bar of 2% and 22% for predicting no change", "least_change_taken_as_resolved": "4%"}, "mean coordination number": {"bar": "missed, with an error in a change of 13% (15% among films), against a bar of 10% and 69% for predicting no change", "least_change_taken_as_resolved": "17%"}}}, "atoms_in_the_cell": {"Al": 30, "O": 59, "Sr": 14}, "density_g_per_cm3": 3.401, "youngs_modulus_gpa": 87.617, "mean_coordination": 4.682, "mean_bond_length_angstrom": 2.088, "formation_energy_ev_per_atom": -3.243, "static_dielectric_constant": 9.657, "refractive_index": 1.662, "tauc_gap_ev": 4.835, "bulk_modulus_gpa": 59.148, "shear_modulus_gpa": 34.96, "electronic_dielectric_constant": 2.711, "hse06_gap_between_levels_at_gamma_ev": 4.752, "failures": [], "structure_from_the_learned_potential": {"cubic_cell_side_angstrom": 11.326, "positions_angstrom": {"Al": [[2.411, 4.193, 2.539], [8.342, 2.554, 5.907], [9.704, 9.003, 5.864], [7.238, 5.309, 0.052], [3.17, 7.448, 6.249], [1.32, 9.081, 7.261], [8.136, 4.982, 8.477], [9.767, 2.586, 8.073], [1.569, 3.756, 8.169], [4.862, 8.039, 3.414], [11.225, 8.536, 2.95], [10.558, 9.096, 9.216], [2.517, 9.624, 4.114], [0.253, 4.13, 10.362], [6.474, 0.833, 1.024], [10.732, 5.632, 1.574], [2.606, 1.497, 4.164], [7.434, 2.418, 10.131], [5.064, 5.737, 1.292], [1.419, 6.787, 9.119], [0.802, 2.114, 1.515], [5.132, 0.262, 9.832], [5.161, 9.457, 8.121], [7.911, 7.768, 7.911], [4.062, 5.365, 4.981], [2.888, 9.147, 10.019], [9.921, 3.614, 3.38], [9.737, 6.681, 10.16], [0.449, 10.165, 0.609], [1.197, 3.815, 5.173]], "O": [[10.997, 4.333, 4.551], [5.183, 11.201, 8.068], [4.652, 7.372, 1.777], [4.197, 9.667, 3.548], [9.694, 5.718, 8.665], [4.992, 1.618, 1.434], [2.016, 9.45, 0.212], [5.584, 4.766, 4.523], [10.971, 7.32, 1.737], [11.264, 3.083, 8.871], [2.801, 2.651, 8.539], [1.373, 2.103, 5.232], [7.336, 0.118, 2.356], [7.035, 6.265, 8.147], [6.843, 9.12, 7.901], [8.292, 6.678, 11.21], [1.481, 5.052, 9.425], [2.243, 2.399, 2.534], [6.932, 1.582, 6.055], [10.748, 9.991, 2.05], [10.654, 2.216, 2.503], [9.399, 4.944, 2.407], [1.068, 2.955, 11.322], [10.784, 10.33, 10.432], [7.615, 4.195, 10.004], [4.647, 9.266, 9.829], [3.814, 7.111, 4.546], [1.11, 4.496, 6.736], [8.983, 8.305, 9.269], [10.692, 8.344, 4.608], [9.788, 1.677, 6.583], [0.005, 7.587, 9.804], [1.923, 11.244, 3.818], [5.585, 5.921, 10.927], [0.898, 0.522, 0.83], [2.229, 9.075, 5.773], [4.27, 8.271, 7.293], [10.582, 5.306, 11.139], [6.559, 8.134, 3.687], [8.808, 7.619, 6.425], [7.645, 2.042, 0.472], [3.64, 5.716, 6.639], [1.901, 9.84, 8.706], [0.971, 4.924, 1.954], [8.896, 10.462, 5.518], [3.668, 4.734, 1.479], [2.632, 4.488, 4.271], [8.502, 3.116, 4.284], [6.611, 4.991, 1.699], [10.874, 9.373, 7.395], [1.525, 7.302, 7.409], [2.781, 7.363, 10.001], [3.534, 0.47, 10.502], [8.563, 3.755, 7.286], [8.787, 1.728, 9.233], [4.239, 1.585, 4.641], [5.822, 1.967, 9.586], [6.322, 10.974, 11.033], [1.656, 8.597, 3.018]], "Sr": [[10.725, 6.091, 6.303], [3.371, 11.159, 1.558], [6.061, 2.72, 3.405], [1.372, 0.824, 9.628], [6.659, 10.485, 4.365], [2.159, 7.13, 1.192], [10.845, 0.541, 4.602], [4.706, 2.028, 6.976], [7.57, 5.995, 3.808], [9.381, 0.51, 1.074], [3.875, 2.894, 10.969], [7.876, 11.319, 7.637], [6.495, 8.521, 0.035], [4.698, 6.29, 8.705]]}}, "structure_relaxed_by_dft": {"cubic_cell_side_angstrom": 11.332, "positions_angstrom": {"Al": [[2.394, 4.192, 2.558], [8.335, 2.567, 5.906], [9.721, 9.012, 5.872], [7.245, 5.296, 0.056], [3.172, 7.454, 6.261], [1.33, 9.098, 7.258], [8.142, 4.991, 8.478], [9.78, 2.595, 8.068], [1.575, 3.769, 8.172], [4.86, 8.034, 3.41], [11.236, 8.544, 2.942], [10.558, 9.104, 9.215], [2.519, 9.62, 4.107], [0.253, 4.132, 10.369], [6.477, 0.864, 1.027], [10.74, 5.648, 1.567], [2.594, 1.483, 4.172], [7.459, 2.429, 10.129], [5.072, 5.716, 1.311], [1.409, 6.789, 9.117], [0.784, 2.105, 1.517], [5.148, 0.304, 9.839], [5.171, 9.45, 8.146], [7.912, 7.777, 7.905], [4.046, 5.365, 4.991], [2.9, 9.138, 10.023], [9.908, 3.604, 3.37], [9.74, 6.687, 10.158], [0.459, 10.169, 0.601], [1.188, 3.79, 5.195]], "O": [[10.994, 4.285, 4.556], [5.189, 11.198, 8.096], [4.663, 7.361, 1.774], [4.199, 9.666, 3.536], [9.704, 5.723, 8.659], [4.996, 1.657, 1.426], [2.034, 9.464, 0.208], [5.571, 4.778, 4.516], [10.972, 7.338, 1.718], [11.281, 3.08, 8.873], [2.829, 2.685, 8.551], [1.395, 2.079, 5.288], [7.327, 0.134, 2.363], [7.035, 6.275, 8.157], [6.85, 9.134, 7.88], [8.282, 6.678, 11.193], [1.474, 5.056, 9.428], [2.204, 2.4, 2.566], [6.924, 1.586, 6.045], [10.756, 9.997, 2.042], [10.637, 2.197, 2.502], [9.414, 4.947, 2.401], [1.067, 2.968, 0.013], [10.792, 10.328, 10.439], [7.645, 4.199, 10.007], [4.664, 9.232, 9.853], [3.812, 7.114, 4.555], [1.098, 4.505, 6.742], [8.985, 8.311, 9.261], [10.709, 8.371, 4.606], [9.786, 1.695, 6.568], [11.33, 7.594, 9.798], [1.916, 11.24, 3.814], [5.565, 5.836, 10.939], [0.908, 0.522, 0.824], [2.242, 9.083, 5.77], [4.27, 8.274, 7.311], [10.592, 5.319, 11.139], [6.56, 8.126, 3.677], [8.825, 7.626, 6.428], [7.658, 2.06, 0.468], [3.636, 5.719, 6.651], [1.924, 9.843, 8.708], [0.975, 4.956, 1.966], [8.904, 10.472, 5.528], [3.671, 4.723, 1.52], [2.618, 4.478, 4.294], [8.481, 3.14, 4.282], [6.635, 5.001, 1.716], [10.885, 9.385, 7.396], [1.524, 7.315, 7.412], [2.771, 7.359, 10.003], [3.551, 0.505, 10.508], [8.556, 3.759, 7.287], [8.797, 1.726, 9.222], [4.235, 1.573, 4.624], [5.841, 1.993, 9.583], [6.326, 11.003, 11.044], [1.661, 8.595, 3.008]], "Sr": [[10.73, 6.092, 6.289], [3.374, 11.201, 1.555], [6.048, 2.709, 3.434], [1.395, 0.829, 9.631], [6.672, 10.462, 4.37], [2.175, 7.128, 1.183], [10.838, 0.53, 4.604], [4.684, 1.976, 6.962], [7.572, 5.983, 3.826], [9.371, 0.48, 1.05], [3.894, 2.947, 10.958], [7.879, 0.004, 7.629], [6.526, 8.541, 0.081], [4.694, 6.285, 8.73]]}}, "run_times": ["melt and quench on the learned potential PET-MAD-S 1.6 (with VASP's single points, to correct its pressure), 6 runs (98 to 103 atoms): 6,741 to 10,944 s each on 4 vCPUs (AMD EPYC).", "r²SCAN+rVV10 relaxation in VASP, 6 runs (98 to 103 atoms): 309 to 832 s each on 16 vCPUs (AMD EPYC, Intel Xeon).", "r²SCAN response to a field in VASP, 4 runs (103 atoms): 737 to 1,138 s each on 16 vCPUs (AMD EPYC, Intel Xeon).", "r²SCAN+rVV10 force constants in VASP, 4 runs (103 atoms): 472 to 678 s each on 16 vCPUs (AMD EPYC, Intel Xeon).", "r²SCAN+rVV10 elastic constants in VASP, 6 runs (98 to 103 atoms): 952 to 1,231 s each on 16 vCPUs (AMD EPYC, Intel Xeon).", "HSE06 levels in VASP, 4 runs (103 atoms): 147 to 329 s each on 16 vCPUs (AMD EPYC, Intel Xeon).", "r²SCAN optical spectrum in VASP, 4 runs (103 atoms): 667 to 944 s each on 16 vCPUs (AMD EPYC, Intel Xeon)."]}